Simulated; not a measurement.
{"formula": "Cs3SrPb2Cl9", "space_group": "P-3m1", "property": "refractive index and optical absorption", "method": {"name": "r²SCAN+rVV10 by independent particles, moved to HSE06's gap, without excitons, local fields, phonons or spin–orbit coupling", "program": "dft", "known_error": "In our tests on 54 crystals with direct gaps over 1.2 eV, it missed the refractive index measured below the gap by 3% on average, while Abbe numbers were about a quarter too high, and absorption near the edge was often only half the measured."}, "notes": ["If p, d or f levels of Pb form a band edge, spin–orbit coupling mixes them, which can shrink the spread between polarisations.", "The onsets share the error of HSE06's gap. In our tests on ten halides of Tl or Pb, HSE06 without spin–orbit coupling missed the measured gap by 0.3 eV on average, either way.", "In our tests on five halides of Tl or Pb, HSE06's gap with the coupling was 0.4 to 1.0 eV narrower than the measured one.", "The remaining notes are on the crystal's structure and ground state.", "Without spin–orbit coupling, the gap in r²SCAN+rVV10 of a halide of Tl or Pb is typically about 10% too narrow.", "With spin–orbit coupling a gap in r²SCAN+rVV10 is usually too narrow, so it needn't be nearer the real one than the gap without."], "caution": "Some of these results are doubtful; see the notes after them.", "values": {"refractive_index_at_long_wavelengths": 1.78, "electronic_permittivity": 3.16, "refractive_index_at_589_nm": 1.83, "refractive_index_at_589_nm_by_polarisation": {"across c": 1.83, "along c": 1.82}, "birefringence_at_long_wavelengths": 0.001, "birefringence_at_589_nm": 0.001, "abbe_number": 23, "onset_of_direct_absorption_at_1_per_μm_eV": 4.27, "onset_above_band_gap_eV": 0.09, "onset_of_direct_absorption_at_10_per_μm_eV": 4.55, "direct_absorption_at_589_nm_per_μm": 0, "efficiency_of_an_ideal_solar_cell_0.5_μm_thick_by_direct_absorption_percent": 0.0}, "structure": {"cell": {"a": 7.964, "c": 9.756}, "sites": [["Cs", "1a", 0, 0, 0], ["Cs", "2d", "1/3", "2/3", 0.329], ["Sr", "1b", 0, 0, 0.5], ["Pb", "2d", "1/3", "2/3", 0.8328], ["Cl", "3e", 0.5, 0, 0], ["Cl", "6i", 0.166, 0.834, 0.6667]], "relaxed_in": "r²SCAN+rVV10", "starting_structure": "a calculated one from the Alexandria database"}, "ground_state": {"method": "r²SCAN+rVV10", "program": "dft", "energy_above_hull_meV_per_atom": 36, "magnetic_order": "none"}, "notes_on_the_results": {"notes": ["Every transition is moved up by 0.45 eV, which makes the least direct gap 4.18 eV, as in HSE06. That is also its band gap.", "The transition across r²SCAN+rVV10's least direct gap, at Γ, is allowed: its Kane energy 2|p|²/m is 2.11 eV, as a mean over polarisations (0.00 across c and 6.3 along c).", "Some polarisation reaches 1 per μm at 4.19 eV, and at 4.39 eV all of them do, a spread of 0.20 eV. By axis, it is first reached at 4.39 eV across c and 4.19 eV along c.", "Up to 11 eV, the mean ε₂, smoothed by 0.1 eV, has 5 peaks, of which the lowest in energy and the most prominent are 2.6 at 5.2 eV, 2.6 at 5.9 eV, 3.5 at 6.9 eV and 3.4 at 8.9 eV.", "Spin–orbit coupling, which is left out, narrows the least direct gap by 0.99 eV, and may move the onsets by as much. A solar cell's efficiency could be far from this one."]}, "run_times": {"this_property": ["HSE06 single point with band energies (15 atoms, 18 k-points, bands at 1 k-point): 15 s on 16 vCPUs (Intel Xeon).", "r²SCAN+rVV10 single point with independent-particle optics (15 atoms, 36 k-points, 160 bands, k·p interpolation between the k-points): 85 s on 4 vCPUs (Intel Xeon).", "r²SCAN+rVV10 single point with independent-particle optics (15 atoms, 36 k-points, 1 k-point for the optics, 48 empty bands): 45 s on 4 vCPUs (Intel Xeon).", "Together these used 13 vCPU-minutes."]}}